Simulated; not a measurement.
{"formula": "Ca5TaN4F2", "space_group": "Amm2", "property": "electronic permittivity and Born charges", "method": {"name": "HSE06 perturbation theory, with the ions held, on the structure from r²SCAN, in its magnetic order", "program": "dft", "known_error": "In our tests of HSE06 on 15 magnetic insulators, beside four in which it gave no value or didn't finish, the electronic permittivity was typically 6% from the measured one, and no crystal's mean error was much over 10%, except in two compounds of Eu, whose values were 20 and 51% too high."}, "notes": ["The indices and the reflectance, at normal incidence, hold well below the gap and above the vibrations, and the polarisability is by Clausius and Mossotti's relation. A single permittivity is a mean over directions, and the single index and the reflectance follow from the mean electronic permittivity. The principal indices are listed lowest first, and the birefringence is their spread.", "Tensors have x along a and y in the plane of a and b, and a Born tensor is that of the atom at its site's listed position, with a row for each direction of the field. An element's sites are numbered in the structure's order.", "The structure's stability wasn't tested in HSE06.", "The values leave out spin–orbit coupling.", "The remaining notes are on the crystal's structure and ground state.", "r²SCAN can choose the wrong magnetic order, or give one to a crystal that really has none."], "caution": "Some of these results are doubtful; see the notes after them.", "values": {"electronic_permittivity": 5.7, "refractive_index": 2.39, "principal_refractive_indices": [2.171, 2.203, 2.744], "birefringence": 0.573, "reflectance_below_the_gap": 0.168, "electronic_polarisability_Å3_per_formula_unit": 28.2, "electronic_permittivity_tensor": [[7.53, 0, 0], [0, 4.72, 0], [0, 0, 4.85]], "born_charges_e": [{"site": "Ca1", "mean": 1.74, "tensor": [[1.8, 0, 0], [0, 1.86, 0], [0, 0, 1.58]]}, {"site": "Ca2", "mean": 2.36, "tensor": [[2.36, 0.61, -0.27], [0.17, 2.35, -0.02], [0.14, 0.21, 2.36]]}, {"site": "Ta", "mean": 3.66, "tensor": [[4.26, 0, 0], [0, 3.28, 0], [0, 0, 3.42]]}, {"site": "N1", "mean": -2.83, "tensor": [[-3.41, 0, 1.45], [0, -2.04, 0], [1.05, 0, -3.05]]}, {"site": "N2", "mean": -3.31, "tensor": [[-3.35, 0, 0], [0, -3.62, 0.84], [0, 0.99, -2.95]]}, {"site": "F", "mean": -1.27, "tensor": [[-0.99, 0, 0], [0, -1.62, -0.19], [0, -0.2, -1.21]]}]}, "structure": {"cell": {"a": 6.943, "b": 9.636, "c": 5.789}, "sites": [["Ca", "2a", 0, 0, 0], ["Ca", "8f", 0.2705, 0.1762, 0.4983], ["Ta", "2b", 0.5, 0, 0.0085], ["N", "4c", 0.2759, 0, 0.2105], ["N", "4e", 0.5, 0.1669, 0.8122], ["F", "4d", 0, 0.2226, 0.8186]], "relaxed_in": "r²SCAN", "starting_structure": "a calculated one from the Alexandria database"}, "ground_state": {"method": "r²SCAN", "program": "dft", "energy_above_hull_meV_per_atom": 82, "magnetic_order": "ferromagnetic", "kind_of_order_is_decided_in_this_method": false}, "notes_on_the_results": {"notes": ["The DFT code puts the error of ε∞ from its k-points at 0.12, or 2.1% of its mean, which is within the 5% that we allow.", "Where the gap without exact exchange is narrow or closed, as it is here, HSE06's electronic permittivity can be far off.", "The remaining notes are on the crystal's structure and ground state.", "The magnetic order is undecided, since a rougher run with opposed spins, which are slight within the atomic spheres, ended near or below parallel spins and wasn't followed up.", "In r²SCAN, a gap as narrow as this crystal's is often half the real one, or less."]}, "run_times": {"this_property": ["HSE06 single point (12 atoms, 48 k-points, spin-polarised): 57 s on 16 vCPUs (Intel Xeon).", "HSE06 DFPT permittivity and Born charges with their ground state (12 atoms, 48 k-points, 1,440-point k-mesh for the field's response in a reduced basis, 3×3×3 k-mesh for the exact exchange in that response, spin-polarised): 75 min on 32 vCPUs (Intel Xeon).", "Together these used 40 vCPU-hours."]}}